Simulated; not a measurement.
{"material": "amorphous SiO₂/largely crystalline HfO₂ with an oxide layer of 75% Ag and 25% Sr", "family": "dipole layers between amorphous silica and largely crystalline hafnia", "design": {"dopant": "Ag", "codopant": "Sr", "share": 25}, "added_cations_1e14_per_cm2": {"Ag": 5.44, "Sr": 1.81}, "method": "Learned potentials made this structure. NEP89 quenched the two films, and PET-MAD relaxed them, and then, with every mass set to 25 u, melted the middle of the stack at 5000 K, held it at 3200 K for 4.5 ps, cooled it to 1400 K in 9 ps and then to 100 K, and relaxed it. r²SCAN at 500 eV (PAW, Γ point, dipole correction) then relaxed it for up to 12 steps, towards 0.12 eV/Å. Atoms tagged 0 stayed where the potentials put them, and those tagged 2 moved as one body. The undoped stacks' and crystalline oxides' values were calculated beforehand in the DFT code, with the same PAW files. A threshold shift is the vacuum step of a blank, which is the same stack with a layer of HfO₂, less this stack's.", "check_against_measurements": "This method missed its check: for six elements, differences between mean shifts were 0.32 V off, where 0.25 was allowed and predicting no change gives 0.44. That supports a large change's direction, and not its size. The other quantities are unchecked. No measured shift was compared for Ag. Measured with Sr alone, in other stacks: the most negative of five caps of unknown dose (Kirsch et al., Applied Physics Letters, 2008), whose shifts were 0.25 to 0.6 V in size (Sivasubramani et al., VLSI Symposium 2007).", "limits": "There is no silicon channel, gate metal or fixed charge, and the layer was put at the interface by hand. The potentials have no explicit long-range electrostatics. PET-MAD's energies favour large dipoles more than r²SCAN's do, so it probably exaggerates differences between layers. The slab's free faces can set its gap. The melt's height is fixed by an assumed volume for each oxide, which the added thickness mostly repeats.", "note": "This is one small glass. Its step scatters from glass to glass by 0.6 to 1.2 V, depending on the layer, so only the mean of many is a prediction. A state's shares are as the DFT code divides it among the atoms, and another division would give other shares.", "zero_of_the_shifts": "The blank only adds HfO₂ to HfO₂, which should shift nothing, yet its vacuum step lies 0.26 ± 0.05 V from that of the stack with no layer, for an unknown cause. So the zero of these shifts is unsure by about that much, and those from the blank were mostly more negative than the measured ones.", "threshold_shift_of_all_cells_V": {"mean": -1.051, "standard_error": 0.075, "cells": 123, "mean_from_the_stack_with_no_layer": -0.787}, "r2SCAN": {"vacuum_step_hafnia_less_silica_eV": -0.387, "slab_gap_eV": 2.249, "highest_filled_state_shares": {"Si": 0.01, "O": 0.36, "Hf": 0.02, "Sr": 0.01, "Ag": 0.61}, "lowest_empty_state_shares": {"Si": 0.03, "O": 0.38, "Hf": 0.02, "Sr": 0.01, "Ag": 0.56}, "threshold_shift_V": -1.53, "largest_force_left_eV_per_angstrom": 0.073, "dopants": {"Ag": {"effective_coordination_number": 2.17, "oxygen_bond_angstrom": 2.184, "share_of_its_oxygens_on_Si": 0.64, "share_of_its_oxygens_on_Hf": 0.36}, "Sr": {"effective_coordination_number": 4.35, "oxygen_bond_angstrom": 2.47, "share_of_its_oxygens_on_Si": 0.78, "share_of_its_oxygens_on_Hf": 0.33}}, "Si_O_Si_bridges": 43, "oxygens_on_one_Si": 10, "O_O_bonds": 0}, "structure_from_the_learned_potentials": {"cell_angstrom": [10.5, 10.5, 29.0], "elements": "Si Si O O Si O Si O O O O O Si O O O Si O O O O Si O O Si O O O O O Si O O O O O O Si O O Si O O O Si O O O O O O Si O Si O O O Si O Si Si O Si Si Si Si Si O Si O Si O O O O Hf O Hf O O Hf O O Hf Hf Hf O Hf Hf O Hf O O O O O O O O Hf Hf O O O Hf Hf O Hf O O O O O Hf O O Hf Hf O O O Hf O O O O O Hf O O O Hf Hf O O O O Hf Hf Hf O O O O O Sr Ag O Ag Ag Ag O Ag Sr O Ag O", "tags": "1110110010101001010011110011100110001110111001110010000001111010000001102221222211111211211112222121222122122211211222111121112111222122112121211111111111111", "positions_angstrom": [[0.205, 3.676, 11.953], [8.17, 2.35, 13.027], [9.654, 7.204, 10.282], [8.092, 8.083, 7.937], [0.085, 2.346, 9.159], [0.365, 5.278, 11.868], [3.524, 4.917, 7.962], [3.116, 3.634, 7.018], [2.76, 1.143, 10.602], [4.098, 6.416, 5.47], [3.982, 1.84, 12.815], [0.769, 2.7, 6.041], [9.627, 9.275, 16.118], [2.774, 8.664, 6.44], [2.64, 6.227, 7.603], [8.593, 9.552, 10.808], [5.498, 5.743, 6.103], [10.376, 3.279, 10.441], [1.29, 6.825, 5.515], [4.812, 10.078, 6.034], [5.768, 6.17, 10.638], [5.18, 2.929, 12.947], [1.806, 0.355, 13.077], [5.929, 0.824, 16.045], [6.309, 0.128, 6.229], [5.06, 5.32, 7.609], [9.656, 7.201, 13.007], [4.611, 4.208, 12.076], [3.644, 4.632, 9.584], [6.863, 2.955, 7.672], [2.055, 2.389, 6.997], [5.101, 1.626, 9.448], [10.485, 7.881, 16.106], [10.346, 6.828, 7.856], [1.585, 2.335, 8.556], [8.13, 5.674, 8.95], [8.486, 9.327, 15.016], [8.784, 0.604, 10.556], [4.538, 9.806, 10.928], [6.619, 6.899, 6.046], [6.494, 2.244, 15.52], [10.161, 0.871, 9.705], [6.337, 3.988, 10.041], [3.594, 10.123, 8.47], [2.75, 7.057, 6.209], [7.716, 1.56, 9.826], [6.697, 2.648, 12.378], [8.196, 5.466, 11.533], [6.418, 1.572, 5.469], [9.166, 7.465, 5.615], [8.848, 1.142, 12.148], [3.431, 10.082, 6.863], [10.021, 4.987, 6.104], [7.791, 7.989, 6.329], [2.642, 0.963, 6.499], [6.151, 4.342, 5.495], [6.517, 0.387, 7.814], [4.935, 4.696, 10.562], [1.53, 2.828, 12.433], [4.053, 0.387, 9.857], [2.518, 1.482, 12.157], [9.66, 3.036, 8.024], [7.229, 5.347, 10.251], [9.029, 7.041, 8.776], [10.364, 6.546, 6.245], [6.956, 3.012, 6.039], [6.589, 1.735, 8.699], [8.534, 3.008, 5.642], [9.867, 3.431, 6.45], [6.758, 3.21, 16.768], [9.606, 6.34, 11.69], [7.341, 9.453, 5.776], [5.987, 7.465, 23.524], [8.379, 9.214, 21.517], [3.179, 0.464, 23.472], [5.549, 4.099, 18.129], [5.658, 2.215, 21.714], [9.796, 0.461, 22.003], [5.986, 0.465, 23.525], [3.13, 9.216, 21.515], [0.337, 7.418, 18.143], [9.59, 2.27, 17.914], [9.521, 4.0, 19.884], [2.963, 2.225, 19.326], [0.322, 4.036, 17.824], [7.131, 9.214, 23.102], [1.763, 7.418, 19.689], [8.319, 2.284, 19.444], [4.545, 7.465, 21.998], [1.606, 5.901, 17.663], [2.828, 9.227, 19.431], [1.784, 3.953, 19.343], [1.775, 0.55, 19.673], [5.658, 5.714, 21.712], [3.129, 2.216, 21.516], [0.737, 0.461, 23.528], [3.129, 5.718, 21.516], [7.851, 2.028, 14.579], [8.427, 3.966, 23.477], [8.178, 5.712, 19.391], [1.883, 5.712, 23.103], [5.986, 3.966, 23.526], [0.408, 9.213, 21.715], [4.261, 5.743, 17.836], [7.132, 5.714, 23.103], [1.882, 2.212, 23.103], [9.559, 5.698, 17.936], [7.132, 2.214, 23.103], [0.737, 3.963, 23.531], [3.178, 3.964, 23.471], [6.657, 9.085, 17.839], [4.277, 7.453, 19.878], [8.379, 2.216, 21.518], [5.552, 7.446, 18.324], [1.361, 9.233, 18.014], [3.179, 7.465, 23.474], [9.795, 7.462, 22.003], [4.546, 3.966, 21.999], [1.656, 2.048, 17.616], [7.012, 3.86, 19.481], [5.403, 3.061, 14.546], [2.866, 5.704, 19.363], [0.407, 5.713, 21.716], [7.026, 0.691, 19.149], [9.284, 9.354, 17.759], [6.991, 7.497, 19.767], [0.406, 2.213, 21.718], [5.409, 0.293, 17.954], [4.282, 4.012, 19.847], [4.484, 2.245, 17.945], [0.739, 7.462, 23.528], [1.884, 9.211, 23.102], [9.795, 3.962, 22.004], [9.497, 7.557, 19.769], [8.428, 7.465, 23.477], [8.428, 0.463, 23.475], [4.296, 0.402, 19.796], [8.056, 9.251, 19.384], [4.546, 0.466, 22.0], [0.356, 0.537, 18.174], [5.657, 9.215, 21.712], [9.511, 0.436, 19.846], [8.379, 5.717, 21.518], [4.15, 9.131, 17.848], [6.747, 5.835, 17.899], [1.304, 2.012, 15.153], [6.522, 9.395, 11.004], [0.079, 0.119, 16.023], [6.41, 8.762, 14.882], [10.414, 5.851, 14.792], [5.137, 7.435, 12.544], [0.464, 4.043, 15.891], [3.219, 9.38, 13.782], [9.923, 9.491, 13.028], [9.435, 3.398, 12.972], [2.938, 7.099, 15.978], [4.465, 7.915, 14.562]]}, "structure_after_r2SCAN": {"cell_angstrom": [10.5, 10.5, 29.0], "elements": "Si Si O O Si O Si O O O O O Si O O O Si O O O O Si O O Si O O O O O Si O O O O O O Si O O Si O O O Si O O O O O O Si O Si O O O Si O Si Si O Si Si Si Si Si O Si O Si O O O O Hf O Hf O O Hf O O Hf Hf Hf O Hf Hf O Hf O O O O O O O O Hf Hf O O O Hf Hf O Hf O O O O O Hf O O Hf Hf O O O Hf O O O O O Hf O O O Hf Hf O O O O Hf Hf Hf O O O O O Sr Ag O Ag Ag Ag O Ag Sr O Ag O", "tags": "1110110010101001010011110011100110001110111001110010000001111010000001102221222211111211211112222121222122122211211222111121112111222122112121211111111111111", "positions_angstrom": [[0.333, 3.84, 11.88], [8.296, 2.545, 13.002], [9.633, 7.291, 10.256], [8.092, 8.083, 7.937], [0.099, 2.39, 9.17], [0.424, 5.447, 11.783], [3.524, 4.917, 7.962], [3.116, 3.634, 7.018], [2.822, 1.236, 10.58], [4.098, 6.416, 5.47], [4.146, 2.026, 12.749], [0.769, 2.7, 6.041], [9.802, 9.918, 15.953], [2.774, 8.664, 6.44], [2.64, 6.227, 7.603], [8.627, 9.638, 10.873], [5.498, 5.743, 6.103], [10.455, 3.4, 10.395], [1.29, 6.825, 5.515], [4.812, 10.078, 6.034], [5.804, 6.278, 10.587], [5.31, 3.154, 12.892], [1.976, 0.572, 13.088], [5.995, 1.308, 15.922], [6.309, 0.128, 6.229], [5.06, 5.32, 7.609], [9.653, 7.386, 12.94], [4.659, 4.406, 12.054], [3.635, 4.689, 9.586], [6.863, 2.955, 7.672], [2.055, 2.389, 6.997], [5.098, 1.664, 9.403], [10.668, 8.53, 15.901], [10.346, 6.828, 7.856], [1.585, 2.335, 8.556], [8.13, 5.674, 8.95], [8.686, 9.916, 14.812], [8.789, 0.686, 10.603], [4.571, 9.878, 10.922], [6.619, 6.899, 6.046], [6.617, 2.707, 15.452], [10.169, 0.941, 9.754], [6.326, 4.064, 10.031], [3.594, 10.123, 8.47], [2.75, 7.057, 6.209], [7.707, 1.594, 9.831], [6.82, 2.839, 12.334], [8.216, 5.549, 11.538], [6.418, 1.572, 5.469], [9.166, 7.465, 5.615], [8.906, 1.282, 12.153], [3.431, 10.082, 6.863], [10.021, 4.987, 6.104], [7.791, 7.989, 6.329], [2.642, 0.963, 6.499], [6.151, 4.342, 5.495], [6.517, 0.387, 7.814], [4.946, 4.823, 10.522], [1.698, 3.038, 12.329], [4.07, 0.425, 9.838], [2.667, 1.66, 12.123], [9.66, 3.036, 8.024], [7.242, 5.402, 10.262], [9.029, 7.041, 8.776], [10.364, 6.546, 6.245], [6.956, 3.012, 6.039], [6.589, 1.735, 8.699], [8.534, 3.008, 5.642], [9.867, 3.431, 6.45], [6.921, 3.708, 16.658], [9.616, 6.454, 11.672], [7.341, 9.453, 5.776], [6.15, 8.102, 23.34], [8.543, 9.85, 21.332], [3.343, 1.101, 23.287], [5.721, 4.703, 17.97], [5.821, 2.851, 21.528], [9.96, 1.097, 21.818], [6.15, 1.102, 23.34], [3.293, 9.852, 21.33], [0.513, 8.029, 17.937], [9.754, 2.889, 17.745], [9.69, 4.624, 19.691], [3.123, 2.843, 19.161], [0.502, 4.62, 17.672], [7.294, 9.85, 22.917], [1.92, 8.025, 19.491], [8.468, 2.904, 19.263], [4.708, 8.101, 21.813], [1.793, 6.515, 17.46], [2.976, 9.84, 19.254], [1.954, 4.586, 19.176], [1.933, 1.171, 19.515], [5.821, 6.35, 21.528], [3.292, 2.852, 21.33], [0.901, 1.098, 23.343], [3.292, 6.354, 21.331], [7.974, 2.411, 14.566], [8.591, 4.602, 23.292], [8.36, 6.335, 19.198], [2.046, 6.348, 22.918], [6.15, 4.602, 23.341], [0.571, 9.85, 21.53], [4.443, 6.343, 17.656], [7.295, 6.35, 22.918], [2.046, 2.849, 22.918], [9.743, 6.306, 17.74], [7.295, 2.85, 22.918], [0.9, 4.599, 23.346], [3.341, 4.601, 23.286], [6.821, 9.695, 17.69], [4.443, 8.063, 19.693], [8.542, 2.852, 21.333], [5.731, 8.051, 18.147], [1.512, 9.858, 17.85], [3.342, 8.101, 23.289], [9.958, 8.099, 21.818], [4.709, 4.602, 21.814], [1.824, 2.666, 17.477], [7.179, 4.485, 19.315], [5.512, 3.473, 14.457], [3.047, 6.331, 19.182], [0.57, 6.349, 21.531], [7.192, 1.303, 19.005], [9.432, 9.982, 17.573], [7.158, 8.1, 19.589], [0.57, 2.849, 21.533], [5.563, 0.879, 17.843], [4.454, 4.645, 19.666], [4.64, 2.857, 17.79], [0.902, 8.099, 23.343], [2.047, 9.848, 22.917], [9.958, 4.598, 21.819], [9.668, 8.184, 19.563], [8.591, 8.101, 23.292], [8.592, 1.1, 23.29], [4.444, 1.032, 19.636], [8.224, 9.864, 19.211], [4.71, 1.102, 21.815], [0.511, 1.157, 18.027], [5.821, 9.852, 21.527], [9.673, 1.062, 19.668], [8.542, 6.353, 21.333], [4.308, 9.739, 17.696], [6.932, 6.438, 17.71], [1.598, 2.532, 15.04], [6.558, 9.465, 11.099], [0.237, 0.765, 15.883], [6.671, 9.191, 14.684], [10.521, 6.295, 14.71], [5.334, 7.419, 12.587], [0.726, 4.566, 15.741], [3.452, 9.613, 13.73], [10.22, 9.649, 12.939], [9.603, 3.532, 12.912], [3.077, 7.402, 15.739], [4.766, 8.185, 14.492]]}, "run_times": ["melt and quench of 2 cells with the learned potential PET-MAD, 64 runs (157 atoms): 2,708 to 5,599 s each on 4 vCPUs (AMD EPYC, Intel Xeon).", "r²SCAN relaxation, 125 runs (157 atoms): 108 to 845 s each on 16 vCPUs (AMD EPYC, Intel Xeon).", "HSE06 single point, 4 runs (157 atoms): 424 to 968 s each on 16 vCPUs (AMD EPYC, Intel Xeon)."]}